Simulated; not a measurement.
{"formula": "Mg2InNbN4", "space_group": "Pmn2_1", "property": "second-order optical susceptibility", "method": {"name": "r²SCAN perturbation theory to third order, for the electrons at low frequency with the ions held", "program": "The DFT code, with our own scripts for the figures over directions", "known_error": "In our tests on 17 crystals with gaps over 1.5 eV in r²SCAN, a main entry was typically 15% from the one measured with infrared light and at worst 3 times it, in NaNO₂, and small entries were far rougher."}, "notes": ["The response has local fields but no excitons, and keeps r²SCAN's own gap, which is about 3.0 eV on its k-mesh, though a mesh can miss the band edges.", "d is half of χ⁽²⁾, in Voigt's notation with x, y and z along a, b and c. Symmetry, and Kleinman's at low frequency, gives the entries that aren't listed, and all change sign in the inverted crystal.", "A powder's d is Kurtz and Perry's root mean square over orientations, which ignores phase matching. The largest d is a size, without its sign.", "The remaining notes are on the crystal's structure and ground state.", "The gap in r²SCAN is typically 20 to 30% too narrow, by our tests."], "values": {"powder_d_pm_per_V": 5.94, "largest_d_with_pump_and_harmonic_polarised_alike_pm_per_V": 7.65, "light_polarised_for_that_d": "at θ = 58° from z and φ = 0° from x", "d_pm_per_V": {"d31": 7.3, "d32": 5.23, "d33": -4.71}, "refractive_indices_for_light_polarised": {"along a": 2.405, "along b": 2.205, "along c": 2.386}, "miller_ratio_pm_per_V": 0.068}, "structure": {"cell": {"a": 6.859, "b": 5.931, "c": 5.389}, "sites": [["Mg", "4b", 0.2488, 0.1661, 0], ["In", "2a", 0, 0.3347, 0.4992], ["Nb", "2a", 0, 0.6707, 0.9949], ["N", "2a", 0, 0.3538, 0.0951], ["N", "2a", 0, 0.6785, 0.6355], ["N", "4b", 0.2335, 0.8289, 0.1095]], "relaxed_in": "r²SCAN", "starting_structure": "a calculated one from the Alexandria database"}, "ground_state": {"method": "r²SCAN", "program": "dft", "energy_above_hull_meV_per_atom": 34, "magnetic_order": "none"}, "notes_on_the_results": {"notes": ["Miller's ratio is the powder's d over the cube of the mean linear susceptibility. The run bounds its own numerical error at 0.03 pm/V in an entry of d."]}, "run_times": {"this_property": ["r²SCAN DFPT Raman tensors and χ⁽²⁾ with their ground state (16 atoms, 3×3×3 k-mesh, 80-point k-mesh for the density and further k-points of its own for the field's response): 3.3 min on 16 vCPUs (Intel Xeon)."]}}